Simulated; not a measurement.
{"formula": "LaBN", "space_group": "Cmcm", "property": "band gap", "method": {"name": "HSE06, without phonons or spin–orbit coupling", "program": "dft", "known_error": "In our tests HSE06 closed several narrow gaps, of up to 0.3 eV, and an optical one of 0.75 eV. A zero can also be false where the real crystal has a lower symmetry."}, "notes": ["The calculation keeps the crystal's symmetry, so it could miss a gap that needs orbitals or charges to order, or atoms to pair."], "structure": {"cell": {"a": 3.91, "b": 12.57, "c": 3.496}, "sites": [["La", "4c", 0, 0.1418, 0.25], ["B", "4c", 0, 0.4617, 0.25], ["N", "4c", 0, 0.3457, 0.25]], "relaxed_in": "r²SCAN", "starting_structure": "a calculated one, made by putting other elements into a structure from the Materials Project or the Crystallography Open Database and relaxing it with the learned potential PET-OMat"}, "values": {"band_gap_eV": 0.0}, "ground_state": {"method": "r²SCAN", "program": "dft", "energy_above_hull_meV_per_atom": 65, "band_gap_eV": 0.0, "magnetic_order": "none"}, "run_times": {"this_property": ["HSE06 single point with band energies (6 atoms, 192 k-points, bands at 4 k-points): 12 s on 16 vCPUs (AMD EPYC)."]}}